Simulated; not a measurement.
{"formula": "Ni7Pd", "space_group": "Fm-3m", "property": "relaxed structure and formation energy", "method": {"name": "r²SCAN", "program": "dft", "known_error": "On magnetic metals in our tests, it missed measured formation enthalpies by 0.08 eV per atom and volumes by 2% on average. Its competing phases and elements may have used one too. Put on one zero, their energies agreed within 0.13 meV per atom in nine of ten, but about one magnetic run in fifty ended in another state."}, "notes": ["A learned potential took the relaxation's first steps, and DFT finished it. No distortion of lower symmetry was looked for, except any that an order of spins or orbitals brings, so the crystal may be unstable against one.", "The hull is built from a list of measured and predicted phases of these elements, in the same method. Most of those were relaxed by a learned potential and then loosely by DFT, which in a few left the potential's cell as it was.", "In our tests the cohesive energies of 22 transition metals missed by 0.4 eV per atom on average, and a compound carries its elements' errors in proportion.", "The states at the Fermi level are averaged over about 0.1 eV.", "A label such as Ni1 counts that element's sites, in the structure's order.", "The formation energy is relative to ferromagnetic fcc Ni and fcc Pd (ferromagnetic in r²SCAN, unlike the real metal; the moments lower it by about 10 meV per atom).", "Our list of phases has no other structure of this formula, so none was compared.", "r²SCAN can give a metal moments that are too large, or that the real one lacks, and can choose the wrong order."], "structure": {"cell": {"a": 7.1}, "sites": [["Ni", "4a", 0, 0, 0], ["Ni", "24d", 0, 0.25, 0.25], ["Pd", "4b", 0.5, 0.5, 0.5]], "relaxed_in": "r²SCAN", "before_relaxation": {"source": "a calculated one from the Alexandria database", "space_group": "Fm-3m", "cell": {"a": 7.181}, "sites": [["Ni", "4a", 0, 0, 0], ["Ni", "24d", 0, 0.25, 0.25], ["Pd", "4b", 0.5, 0.5, 0.5]]}}, "values": {"formation_energy_eV_per_atom": 0.037, "energy_above_hull_meV_per_atom": 41, "cohesive_energy_eV_per_atom": 4.55, "band_gap_eV": 0.0, "states_at_fermi_level_per_eV_per_atom": 1.27, "unenhanced_sommerfeld_coefficient_mJ_per_K2_per_mol_of_atoms": 2.99, "density_g_per_cm3": 9.6, "volume_Å3_per_atom": 11.19, "magnetic_order": "ferromagnetic", "kind_of_order_is_decided_in_this_method": true, "net_moment_μB_per_formula_unit": 5.64, "dimensions_of_bonding": 3, "is_polar": false, "nearest_neighbours_Å": {"Ni–Ni": 2.51, "Ni–Pd": 2.51}, "neighbours": {"Ni1": "12 Ni at 2.51 Å [cuboctahedron]", "Ni2": "10 Ni at 2.51 Å and 2 Pd at 2.51 Å [cuboctahedron]", "Pd": "12 Ni at 2.51 Å [cuboctahedron]"}, "lowest_mixture_of_other_formulas": [{"formula": "Ni", "share_of_atoms": 0.833}, {"formula": "NiPd3", "space_group": "P4/mmm", "share_of_atoms": 0.167, "formation_energy_eV_per_atom": -0.023, "structure_is_by_analogy": true}], "energy_above_that_mixture_meV_per_atom": 41}, "notes_on_the_results": {"notes": ["The relaxed crystal is itself among the listed phases, one from Alexandria."]}, "run_times": {"relaxation_and_ground_state": ["The learned potential PET-OMat, first guess at the structure, which DFT may not use (8 atoms): 9 s on 4 vCPUs (Intel Xeon).", "r²SCAN single point, 7 runs: from 8 s (8 atoms, 5×5×5 k-mesh, spin-polarised) to 42 s (16 atoms, 216 k-points, spin-polarised, light settings) on 4 vCPUs (AMD EPYC), summing to 1.9 min.", "r²SCAN single point, 3 runs (16 atoms, spin-polarised): from 14 s (256 k-points, light settings) to 31 s (500 k-points) on 16 vCPUs (AMD EPYC), summing to 64 s.", "r²SCAN relaxation (8 atoms, 432 k-points, spin-polarised, 4 steps): 14 s on 4 vCPUs (AMD EPYC).", "r²SCAN relaxation, 2 runs (16 atoms, spin-polarised): 30 s (256 k-points, 6 steps) and 48 s (500 k-points, 7 steps) on 16 vCPUs (AMD EPYC).", "r²SCAN single point, 4 runs (8 atoms, 7×7×7 k-mesh, spin-polarised, light settings): 24 s to 2.1 min each on 4 vCPUs (AMD EPYC), summing to 4.6 min.", "r²SCAN single point, 2 runs (16 atoms, 216 k-points, spin-polarised, light settings): 2.6 to 3.3 min each on 16 vCPUs (AMD EPYC).", "r²SCAN single point with band energies (8 atoms, 1,024 k-points, bands at 96 k-points, spin-polarised): 27 s on 4 vCPUs (AMD EPYC).", "Together these used 2.7 vCPU-hours."]}}